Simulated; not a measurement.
{"formula": "RbYS4", "space_group": "P4/nbm", "property": "elastic stiffness", "method": {"name": "r²SCAN, from the stresses under strains of about 1% with the atoms relaxed, at 0 K", "program": "dft", "known_error": "In our tests of r²SCAN on semiconductors and insulators without moments, the bulk modulus was typically 6% from the measured one (167 crystals), and the shear modulus 4%, mostly too high (57)."}, "notes": ["The constants are the independent ones, in Voigt's notation, with x along a and y in the plane of a and b.", "The first three moduli are a polycrystal's, as Hill's means of Reuss's and Voigt's bounds, and they give the sound speeds and the Debye temperature. The hydrostatic bulk modulus is a single crystal's, in the limit of zero pressure. The minimum conductivity is Cahill's estimate of what vibrations alone would carry in the same solid fully disordered, at high temperature, and isn't the crystal's.", "An elastically stable crystal can still have unstable vibrations.", "The remaining notes are on the crystal's structure and ground state.", "The gap in r²SCAN is typically 20 to 30% too narrow, by our tests."], "values": {"bulk_modulus_GPa": 45.1, "shear_modulus_GPa": 26.2, "young_modulus_GPa": 65.8, "poisson_ratio": 0.26, "elastically_stable": true, "elastic_constants_GPa": {"C11": 91.2, "C12": 52.1, "C13": 16.0, "C33": 70.5, "C44": 16.1, "C66": 60.0}, "density_g_per_cm3": 3.44, "hydrostatic_bulk_modulus_GPa": 43.5, "bulk_modulus_bounds_GPa": [43.5, 46.8], "shear_modulus_bounds_GPa": [22.6, 29.7], "universal_anisotropy_index": 1.6, "bulk_over_shear_modulus": 1.73, "young_moduli_along_x_y_z_GPa": [60.7, 60.7, 66.9], "linear_compressibilities_along_x_y_z_per_TPa": [5.68, 5.68, 11.6], "longitudinal_sound_speed_km_per_s": 4.83, "transverse_sound_speed_km_per_s": 2.76, "mean_sound_speed_km_per_s": 3.07, "debye_temperature_K": 315, "minimum_lattice_thermal_conductivity_W_per_m_K": 0.68}, "structure": {"origin_choice": 2, "cell": {"a": 5.955, "c": 8.25}, "sites": [["Rb", "2a", 0.25, 0.25, 0], ["Y", "2b", 0.25, 0.25, 0.5], ["S", "8m", 0.125, 0.875, 0.3035]], "relaxed_in": "r²SCAN", "starting_structure": "a calculated one, made by putting other elements into a structure from the Materials Project or the Crystallography Open Database and relaxing it with the learned potential PET-OMat"}, "ground_state": {"method": "r²SCAN", "program": "dft", "energy_above_hull_meV_per_atom": 12, "magnetic_order": "none"}, "run_times": {"this_property": ["r²SCAN relaxation in a fixed cell for the elastic constants, 4 runs (12 atoms, 64 k-points): from 8 s (4 steps) to 10 s (3 steps) on 16 vCPUs (Intel Xeon), summing to 36 s.", "r²SCAN relaxation in a fixed cell for the elastic constants (12 atoms, 64 k-points, 2 steps): 14 s on 4 vCPUs (Intel Xeon).", "Together these used 11 vCPU-minutes."]}}